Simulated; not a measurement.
{"title": "Selective deposition: HfI₄ [hafnium tetraiodide] on a layer of the inhibitor aniline on bare Ru(0001)", "layer": {"each_molecule_binds_by": "aniline → C₆H₆N* + ½ H₂", "molecules_in_the_full_cell": 3, "molecules_per_nm2": 1.9, "note": "The layer is taken as given here, whether or not it would form and last at a process's temperature."}, "notation": "A star marks what is bound to the surface, and an inhibitor's group is written as its formula in square brackets.", "series": [{"series": "Selective deposition: HfI₄ [hafnium tetraiodide] on a layer of aniline on each surface", "what_changes": "the surface"}, {"series": "Selective deposition: each precursor on a layer of aniline on bare Ru(0001)", "what_changes": "the precursor"}, {"series": "Selective deposition: HfI₄ [hafnium tetraiodide] on a layer of each inhibitor on bare Ru(0001)", "what_changes": "the inhibitor"}], "method": {"slab": "The slab was cut from the bulk crystal, with 4 atomic layers. The lowest 2 are held at the bulk's places. Its pattern was then repeated in a wider cell. Learned potentials proposed the layer's packing. For this record DFT relaxed all but the 50 held atoms of the slab's 139 (Ru₁₀₀C₁₈H₁₈N₃), in a periodic cell of 13.49 by 13.49 Å at 120° (1.57 nm²) that is 27.5 Å high. Those atoms and that height are the full layer's.", "dft": "Plane-wave PAW DFT, with a cutoff of 510 eV (around which the plane waves fade out), a 2×2 mesh of k-points shifted from Γ by 0.5 and 0.5 of a step, Gaussian smearing of 0.2 eV and a dipole correction. Each gas is one molecule in a box, at the same cutoff. Structures were converged on r²SCAN+rVV10's own forces, to 0.05 eV/Å, or at worst 0.1, unless a doubt says otherwise, by our optimiser, in which a learned potential only chooses the next point. Each energy is then a single point with a search for lower electronic states, magnetic ones included. The values in optB88-vdW and rev-vdW-DF2 are such single points on r²SCAN+rVV10's structures, and not those methods' own minima or saddles.", "search": "The structures were proposed by the potential PET-MAD (PET-MAD-S 1.6, learned from r²SCAN without spin), with D3(BJ) added. For binding, the whole precursor was dropped on the layer from up to 32 starts, and the lowest were briefly annealed with the layer. A reaction's own start counts as bound too, unless the potential's way in to it has a hump that would hinder it. A lower start behind such a hump is noted, or listed as a reaction if it binds by over 1.8 eV. Each search's energies count from the lowest, in DFT, of a few forms of the layer alone, among them any lower one that it had itself made. These reactions were searched, unless a note says otherwise: the sort that is fastest on the clean face and up to two others, at the roomiest places that the layer leaves, and the likeliest of a few sorts of attack on the inhibitor. For each, the precursor was lowered into the layer from up to 32 starts, held with its bonds half made, and annealed. The lowest structures were climbed to saddles, or scanned along those bonds. Where the top was low, the precursor was also drawn back out by stages, to look for a higher point on its way in. DFT then converged the best path's top and its products, but didn't follow the path between them. A saddle has a negative curvature in DFT along the reacting bonds, and may have soft unstable motions besides. Where none was reached, the top is a structure that springs held, without the springs' energy, which can lie above or below the true saddle. Where the way in has a top too, the values are for the one whose free energy at 500 K is estimated to be higher, and each rate takes whichever is higher by its own method and temperature. A second learned potential also annealed some of the best structures, and its structure is used where DFT found that clearly lower. A lower pose or path, or another reaction altogether, may exist.", "states": "All of these are r²SCAN+rVV10's, unless a key names another method. An atom's number is its place in the cell, and a bonded neighbour is any atom within about 1.3 times the sum of the covalent radii, which at a saddle can be a mere contact. Energies count from the surface before the step, with any arriving gas far away. The dipole is the whole cell's, and is positive where its positive end is on top. The room above a site is the mean distance to the inhibitors' nearest heavy atom from points 1.5, 3 and 4.5 Å above it, each counted up to 6 Å. Positions are those of the precursor and the atoms that hold it, with the vacuum along +z.", "rates": "Rates are by transition-state theory, from each named method's energies on r²SCAN+rVV10's structures, with a value for each temperature. The spread is the range of the methods' logarithms. rev-vdW-DF2 and optB88-vdW are close kin, so their agreement shows little. Gases are ideal, with their translation, rigid rotation, symmetry number and spin. Vibrations from the clean face are r²SCAN+rVV10's harmonic ones for the same sort of state without the inhibitor, so they leave out any entropy that crowding takes. Estimated vibrations come from a rule of ours, which turns a gas's rigid motions into soft vibrations and is fitted to calculated ones, so their prefactors are only typical ones. On 919 calculated states, most of them outside that fit, it misses the free energy's thermal part by 12% on average (about 13-fold in a rate at 280 °C), and by far more with bulky ligands, so it's shifted to match a like calculated state where there is one. Every site is taken to cover 0.2 nm², to match the calculated one, to ignore its neighbours and to trap each molecule that strikes it while it's empty. Desorption follows from that by detailed balance. “At once” marks a constant over kT/h, about 10¹³ s⁻¹, where this theory fails and no spread is given. A reaction's rate is how fast an unreacted site is converted for good, if that were its only reaction. A product can fall back until its by-product leaves, or until a further step uses it up, which is assumed to take a second. Only the time that a site spends unreacted is counted, so a rate can exceed that step's. A reaction with no barrier, whose product lies below the bound molecule, is taken straight from the gas, with no wait as that molecule, so its rate is an upper limit. The rate includes the wait for a molecule, so it can't exceed the collisions, and methods that all reach that limit may still differ on the barrier. Tunnelling, other conformers and a weakly bound molecule's free gliding are left out, so the spread isn't the whole error. These are single steps on an ideal face, and not rates of growth."}, "known_errors": ["This method's transition states missed our check against measurements: r²SCAN+rVV10 put 18 of 19, mostly of small molecules on silicon and metals, lower against the gas than experiments do, and was off by 0.38 eV on average (76% of their mean size, or 3.7 decades in a rate at 250 °C), and rev-vdW-DF2 by 0.30 eV (59%). A second check judged r²SCAN+rVV10's mean errors by pass marks that we fixed beforehand. Its measurements are mostly of small molecules, and its desorptions mostly of weakly bound ones, near 200 K. The 55 free-energy barriers to desorption from metals were 22% off, mostly too high, which passes, but is no better than guessing one value for all (rev-vdW-DF2 was 30% off, mostly too low, and misses). Without Au and Ag r²SCAN+rVV10's error is 32%, which would miss. The 31 on bare oxides and graphite were 18% off, which passes (rev-vdW-DF2 was 29% off, and misses). The 20 prefactors of desorption were 1.5 decades off, mostly too high, which only just passes, but is no better than guessing one value for all. The 16 free-energy barriers to a first reaction on metals were 26% off, mostly too low, which misses (rev-vdW-DF2 was 26% off, mostly too low, and misses). The 14 free-energy barriers to a layer's decomposition on metals were 51% off, mostly too high, which misses, and is no better than guessing one value for all (rev-vdW-DF2 was 50% off, and misses). The worst was four times too high, in a perfect layer that left its fragments no free site, and 3 more layers gave no value. The 10 chances that a precursor reacts at a collision were 4.2 decades off, too high in 8, which misses, and is no better than guessing one value for all (rev-vdW-DF2 was 4.0 decades off, too high in 8, and misses). About half of those references are our estimates from the dose that saturates a face, whereas the calculation is for its best site. The 12 chances that H₂ or CH₄ reacts at a collision with a metal were 1.6 decades off, too high in 12, which passes (rev-vdW-DF2 was 1.0 decades off, too high in 10, and passes). The 43 full layers' densities were 27% off, which misses. On metals the outcome was right for 42 of 43 molecules that react on heating, and 18 of 27 that leave whole, which misses. Another 5 of its slowest cases hadn't ended. No rate was checked for a precursor of Mo, Ru or Hf, on a native oxide, or for any precursor on a layer.", "The layer is one packing in a small periodic cell, on an ideal slab, and a missing molecule repeats in every cell. A real layer has a range of gaps, and boundaries and dirt, and can spread aside to make room. A co-reactant can also change it, as by hydrolysing a silane's remaining ligands. So these numbers don't say whether a real film grows. No barrier in a layer has been checked against a measurement.", "Forty cases on layers were searched again, from another seed and with twice the effort. In r²SCAN+rVV10, 76 bound states moved by 0.06 eV on average (5% of the binding), and three were lower by 0.2 to 0.9 eV. 126 reactions' tops moved by 0.15 eV (13% of their mean distance from the gas's level): 12 were lower by 0.2 to 1.3 eV, and 14 higher by 0.2 to 1.0. So the fastest rate at 250 °C moved over a hundredfold on 17 of 75 faces. Both searches share their potentials and their rules for sites, and can miss the same path.", "Outside the rates, energies are electronic ones, extrapolated to no smearing, with no zero-point, thermal or entropy terms and no spin–orbit coupling. They hold for this slab and coverage, and the slab's size wasn't varied for this case.", "These are calculated steps on ideal slabs, and no forecast of whether or where a film grows, even where the methods agree. A rule that we built on such steps called 22 of 50 published cases of selective deposition rightly (44%), where always saying “no selectivity” gets 25."], "on_the_full_layer": {"the_layer_alone": {"room_above_the_roomiest_site_Å": 3.2, "work_function_eV": 3.72, "dipole_e_Å": 1.22}, "binding": {"value": {"quantity": "adsorption energy of the whole precursor, which is negative where it binds", "eV": {"r²SCAN+rVV10": -1.99, "optB88-vdW": -1.8, "rev-vdW-DF2": -1.67}, "agreement": "The slab's 3 methods with dispersion agree on the sign, and span 0.32 eV, or 16% of r²SCAN+rVV10's value."}, "held_by": "bonding of its Hf to an inhibitor's N and bonding of its I to the face's Ru", "shortest_distances_Å": {"its I to the face's Ru": 2.75, "its Hf to an inhibitor's N": 2.21}, "height_of_its_Hf_above_the_undisturbed_layer's_highest_heavy_atom_Å": 2.1, "bader_charge_of_the_bound_molecule_e": 0.09}, "reactions": [{"sort": "scission of its Hf–I bond", "equation": "HfI₄ → HfI₃* + I*", "outcome": "DFT converged a saddle. That top lies below the bound precursor, so no barrier from there was found.", "doubts": ["Some of these results are doubtful; see the notes after them."], "values": [{"quantity": "energy of the saddle, from the layer and the gas apart", "eV": {"r²SCAN+rVV10": -4.04, "optB88-vdW": -3.63, "rev-vdW-DF2": -3.59}, "agreement": "The slab's 3 methods with dispersion agree on the sign, and span 0.45 eV, or 11% of r²SCAN+rVV10's value."}, {"quantity": "that top less the same reaction's on the clean face, each from its own reactants apart, in its own cell and at its own best site, which needn't be the same one", "eV": {"r²SCAN+rVV10": 1.53, "optB88-vdW": 1.0, "rev-vdW-DF2": 1.34}, "agreement": "The slab's 3 methods with dispersion agree on the sign, and span 0.53 eV, or 35% of r²SCAN+rVV10's value."}, {"quantity": "reaction energy with all the products on the surface, from the layer and the gas apart", "eV": {"r²SCAN+rVV10": -4.11, "optB88-vdW": -3.7, "rev-vdW-DF2": -3.66}, "agreement": "The slab's 3 methods with dispersion agree on the sign, and span 0.45 eV, or 11% of r²SCAN+rVV10's value."}], "states": [{"state": "the reaction's top", "energy_eV": -4.04, "lengths_Å": {"Hf140–I141": 3.63, "I141–Ru82": 2.79}, "height_of_its_Hf_above_the_undisturbed_layer's_highest_heavy_atom_Å": 0.0, "bonded_neighbours_Å": {"Ru82": "9 Ru at 2.58 to 2.75, I141 2.79", "Hf140": "N101 2.17, Ru77 2.58, Ru98 2.69, Ru78 2.91, I142 2.84, I143 2.98, I144 3.13", "I141": "Ru81 2.65, Ru82 2.79, Ru86 3.06"}, "bader_charges_e": {"Ru82": 0.01, "Hf140": 1.88, "I141": -0.28}, "work_function_eV": 4.2, "dipole_e_Å": 0.79}, {"state": "the products on the surface", "energy_eV": -4.11, "lengths_Å": {"Hf140–I141": 4.05, "I141–Ru82": 2.83}, "height_of_its_Hf_above_the_undisturbed_layer's_highest_heavy_atom_Å": 0.0, "bonded_neighbours_Å": {"Ru82": "9 Ru at 2.59 to 2.76, I141 2.83", "Hf140": "N101 2.17, Ru77 2.57, Ru98 2.70, Ru78 2.89, I142 2.83, I143 2.95, I144 3.11", "I141": "Ru81 2.63, Ru86 2.77, Ru82 2.83"}, "bader_charges_e": {"Ru82": 0.01, "Hf140": 1.87, "I141": -0.23}, "work_function_eV": 4.14, "dipole_e_Å": 0.84}], "positions_Å": {"the reaction's top": "Ru76 12.15 0.76 12.30; Ru77 9.45 0.80 12.27; Ru78 6.74 0.81 12.38; Ru81 10.81 3.10 12.26; Ru82 8.14 3.11 12.32; Ru86 9.48 5.42 12.31; Ru93 9.41 -3.88 12.30; Ru94 6.73 -3.85 12.27; Ru97 10.80 -1.54 12.31; Ru98 8.08 -1.57 12.37; N101 6.45 0.67 14.55; Hf140 8.51 -0.02 14.52; I141 9.67 3.43 14.63; I142 8.70 0.36 17.33; I143 8.10 -2.96 14.72; I144 11.61 -0.42 14.70"}, "notes_on_the_results": {"doubts": ["Its saddle wasn't followed down to the reactants and the products.", "The search moved inhibitors by up to 1.8 Å across the face, and the energies include that. No barrier to those moves was calculated, so the layer may block more than this shows."]}}, {"sort": "the reaction of a pose as DFT relaxed it", "equation": "HfI₄ → its products* (Hf–I parted)", "outcome": "A pose that the learned potential had reached from the gas, with springs keeping the precursor whole, reacted as DFT relaxed it. No barrier before that pose was searched for.", "values": [{"quantity": "reaction energy with all the products on the surface, from the layer and the gas apart", "eV": {"r²SCAN+rVV10": -2.27, "optB88-vdW": -1.92, "rev-vdW-DF2": -1.89}, "agreement": "The slab's 3 methods with dispersion agree on the sign, and span 0.38 eV, or 17% of r²SCAN+rVV10's value."}], "states": [{"state": "the products on the surface", "energy_eV": -2.27, "height_of_its_Hf_above_the_undisturbed_layer's_highest_heavy_atom_Å": 1.8, "bonded_neighbours_Å": {"Hf140": "C118 2.29, C117 2.76, N127 2.30, I141 2.70, I142 2.74, I144 2.77"}, "bader_charges_e": {"Hf140": 2.15}, "work_function_eV": 4.4, "dipole_e_Å": 0.62}]}], "not_searched": ["No further reaction was searched, since in the learned potential the precursor reacts freely with the face itself."], "rates": {"celsius": [150, 250, 350], "gas_pressure_Pa": 10, "log10_collisions_with_a_site_per_second": [4.0, 3.9, 3.9], "the_whole_molecule": {"vibrations": "estimated", "entropy_of_adsorption_J_per_mol_K_at_250_C_and_1_bar": -206, "desorption": {"log10_prefactor_per_second_at_250_C": 18.5, "arrhenius_activation_energy_eV_at_250_C": {"r²SCAN+rVV10": 1.92, "rev-vdW-DF2": 1.6, "optB88-vdW": 1.73}, "log10_rate_constant_per_second": {"r²SCAN+rVV10": [-4.4, 0.0, 2.9], "rev-vdW-DF2": [-0.6, 3.1, 5.5], "optB88-vdW": [-2.1, 1.8, 4.5], "spread": [3.8, 3.1, 2.6]}}, "log10_share_of_sites_taken_if_it_did_not_react": {"r²SCAN+rVV10": [0.0, 0.0, 0.0], "rev-vdW-DF2": [0.0, -0.1, -1.6], "optB88-vdW": [0.0, 0.0, -0.7], "spread": [0.0, 0.1, 1.6]}}, "reactions": [{"equation": "HfI₄ → HfI₃* + I*", "vibrations": "from the clean face and estimated", "over_its_transition_state_from_the_bound_molecule": {"log10_rate_constant_per_second": {"r²SCAN+rVV10": ["at once", "at once", "at once"], "rev-vdW-DF2": ["at once", "at once", "at once"], "optB88-vdW": ["at once", "at once", "at once"]}}, "log10_reverse_rate_constant_per_second": {"r²SCAN+rVV10": [11.7, 11.9, 12.0], "rev-vdW-DF2": [11.7, 11.9, 12.0], "optB88-vdW": [11.7, 11.8, 11.9], "spread": [0.0, 0.1, 0.1]}, "log10_chance_that_a_colliding_molecule_reacts_before_it_leaves": {"r²SCAN+rVV10": [0.0, 0.0, 0.0], "rev-vdW-DF2": [0.0, 0.0, 0.0], "optB88-vdW": [0.0, 0.0, 0.0], "spread": [0.0, 0.0, 0.0]}, "log10_rate_per_site_per_second_if_it_were_the_only_reaction": {"r²SCAN+rVV10": [4.0, 3.9, 3.9], "rev-vdW-DF2": [4.0, 3.9, 3.9], "optB88-vdW": [4.0, 3.9, 3.9], "spread": [0.0, 0.0, 0.0]}}, {"equation": "HfI₄ → its products* (Hf–I parted)", "note": "No barrier was found on the path to its product. By r²SCAN+rVV10 at 350 °C its product mostly falls back, so its rate rests on the assumed further step, and would be higher if that is quicker.", "vibrations": "estimated", "log10_rate_per_site_per_second_if_it_were_the_only_reaction": {"r²SCAN+rVV10": [4.0, 3.9, 3.4], "rev-vdW-DF2": [4.0, 3.2, 0.5], "optB88-vdW": [4.0, 3.4, 0.7], "spread": [0.0, 0.7, 2.9]}}]}}, "on_the_layer_with_one_molecule_missing": {"the_layer_alone": {"room_above_the_roomiest_site_Å": 4.9, "work_function_eV": 4.07, "dipole_e_Å": 0.94}, "binding": {"value": {"quantity": "adsorption energy of the whole precursor, which is negative where it binds", "eV": {"r²SCAN+rVV10": -5.26, "optB88-vdW": -4.43, "rev-vdW-DF2": -4.62}, "agreement": "The slab's 3 methods with dispersion agree on the sign, and span 0.83 eV, or 16% of r²SCAN+rVV10's value."}, "held_by": "bonding of its Hf to the face's Ru and bonding of its I to the face's Ru", "shortest_distances_Å": {"its Hf to the face's Ru": 2.48}, "height_of_its_Hf_above_the_undisturbed_layer's_highest_heavy_atom_Å": -0.1, "bader_charge_of_the_bound_molecule_e": -0.04}, "reactions": [{"sort": "scission of its Hf–I bond", "equation": "HfI₄ → HfI₃* + I*", "outcome": "DFT converged a saddle, which in the learned potential leads from the whole precursor to the products. On the way in between the inhibitors, the potential found no hump that lay above both its own top of the reaction and a level 1.1 eV under the gas.", "doubts": ["Some of these results are doubtful; see the notes after them."], "values": [{"quantity": "energy of the saddle, from the layer and the gas apart", "eV": {"r²SCAN+rVV10": -5.2, "optB88-vdW": -4.37, "rev-vdW-DF2": -4.56}, "agreement": "The slab's 3 methods with dispersion agree on the sign, and span 0.83 eV, or 16% of r²SCAN+rVV10's value."}, {"quantity": "barrier, from the bound precursor to the saddle", "eV": {"r²SCAN+rVV10": 0.07, "optB88-vdW": 0.07, "rev-vdW-DF2": 0.07}, "agreement": "The slab's 3 methods with dispersion span 0.00 eV, about a value near zero."}, {"quantity": "that top less the same reaction's on the clean face, each from its own reactants apart, in its own cell and at its own best site, which needn't be the same one", "eV": {"r²SCAN+rVV10": 0.38, "optB88-vdW": 0.27, "rev-vdW-DF2": 0.38}, "agreement": "The slab's 3 methods with dispersion agree on the sign, and span 0.11 eV, or 29% of r²SCAN+rVV10's value."}, {"quantity": "reaction energy with all the products on the surface, from the layer and the gas apart", "eV": {"r²SCAN+rVV10": -5.32, "optB88-vdW": -4.46, "rev-vdW-DF2": -4.65}, "agreement": "The slab's 3 methods with dispersion agree on the sign, and span 0.86 eV, or 16% of r²SCAN+rVV10's value."}], "states": [{"state": "the reaction's top", "energy_eV": -5.2, "lengths_Å": {"Hf127–I128": 3.29, "I128–Ru76": 2.74}, "height_of_its_Hf_above_the_undisturbed_layer's_highest_heavy_atom_Å": -0.1, "bonded_neighbours_Å": {"Ru76": "9 Ru at 2.58 to 2.75, I128 2.74", "Hf127": "Ru81 2.45, Ru90 2.72, Ru85 2.78, I131 2.78, I129 3.01, I130 3.22, I128 3.29", "I128": "Ru76 2.74, Ru77 2.78, Ru97 3.19, Hf127 3.29"}, "bader_charges_e": {"Ru76": 0.0, "Hf127": 1.68, "I128": -0.37}, "work_function_eV": 4.22, "dipole_e_Å": 0.78}, {"state": "the products on the surface", "energy_eV": -5.32, "lengths_Å": {"Hf127–I128": 4.12, "I128–Ru76": 2.78}, "height_of_its_Hf_above_the_undisturbed_layer's_highest_heavy_atom_Å": -0.1, "bonded_neighbours_Å": {"Ru76": "9 Ru at 2.58 to 2.74, I128 2.78", "Hf127": "Ru81 2.49, Ru90 2.59, Ru85 2.79, I131 2.77, I129 2.98, I130 3.11", "I128": "Ru97 2.73, Ru77 2.76, Ru76 2.78"}, "bader_charges_e": {"Ru76": 0.01, "Hf127": 1.66, "I128": -0.28}, "work_function_eV": 4.23, "dipole_e_Å": 0.76}], "positions_Å": {"the reaction's top": "Ru76 12.14 0.76 12.32; Ru77 9.45 0.79 12.32; Ru80 14.81 0.77 12.30; Ru81 10.71 3.11 12.28; Ru84 16.18 3.12 12.29; Ru85 13.53 3.09 12.33; Ru89 14.84 5.46 12.29; Ru90 12.12 5.49 12.42; Ru94 13.52 7.78 12.29; Ru97 10.78 -1.55 12.29; Hf127 11.77 3.66 14.41; I128 10.83 0.53 14.71; I129 14.58 2.63 14.80; I130 13.58 6.32 14.63; I131 10.18 4.59 16.49"}, "notes_on_the_results": {"doubts": ["Bonds that the equation doesn't show have changed in the reaction's top (Hf127–I130 parted), and its energy includes that."]}}, {"sort": "the reaction of a pose as DFT relaxed it", "equation": "HfI₄ → its products* (Hf–I parted)", "outcome": "A pose that the learned potential had reached from the gas, with springs keeping the precursor whole, reacted as DFT relaxed it. No barrier before that pose was searched for.", "values": [{"quantity": "reaction energy with all the products on the surface, from the layer and the gas apart", "eV": {"r²SCAN+rVV10": -4.94, "optB88-vdW": -4.12, "rev-vdW-DF2": -4.32}, "agreement": "The slab's 3 methods with dispersion agree on the sign, and span 0.82 eV, or 17% of r²SCAN+rVV10's value."}], "states": [{"state": "the products on the surface", "energy_eV": -4.94, "height_of_its_Hf_above_the_undisturbed_layer's_highest_heavy_atom_Å": -0.1, "bonded_neighbours_Å": {"Hf127": "Ru77 2.46, Ru81 2.73, Ru76 2.75, I131 2.79, I128 2.94, I130 3.13, I129 3.48"}, "bader_charges_e": {"Hf127": 1.69}, "work_function_eV": 4.27, "dipole_e_Å": 0.73}]}], "not_searched": ["No further reaction was searched, since in the learned potential the precursor reacts freely with the face itself."], "note_on_the_rates": "The bound precursor hardly leaves at these temperatures, so its metal is taken up however slowly it then reacts.", "rates": {"celsius": [150, 250, 350], "gas_pressure_Pa": 10, "log10_collisions_with_a_site_per_second": [4.0, 3.9, 3.9], "the_whole_molecule": {"vibrations": "estimated", "entropy_of_adsorption_J_per_mol_K_at_250_C_and_1_bar": -206, "desorption": {"log10_prefactor_per_second_at_250_C": 18.5, "arrhenius_activation_energy_eV_at_250_C": {"r²SCAN+rVV10": 5.2, "rev-vdW-DF2": 4.56, "optB88-vdW": 4.37}, "log10_rate_constant_per_second": {"r²SCAN+rVV10": [-43.4, -31.6, -23.5], "rev-vdW-DF2": [-35.8, -25.4, -18.3], "optB88-vdW": [-33.5, -23.6, -16.8], "spread": [9.9, 8.0, 6.7]}}, "log10_share_of_sites_taken_if_it_did_not_react": {"r²SCAN+rVV10": [0.0, 0.0, 0.0], "rev-vdW-DF2": [0.0, 0.0, 0.0], "optB88-vdW": [0.0, 0.0, 0.0], "spread": [0.0, 0.0, 0.0]}}, "reactions": [{"equation": "HfI₄ → HfI₃* + I*", "note": "By r²SCAN+rVV10 at 150 °C its product mostly falls back, so its rate rests on the assumed further step, and would be higher if that is quicker, as when its parts move apart on the metal or one of them desorbs.", "vibrations": "from the clean face and estimated", "over_its_transition_state_from_the_bound_molecule": {"log10_prefactor_per_second_at_250_C": 13.1, "arrhenius_activation_energy_eV_at_250_C": {"r²SCAN+rVV10": 0.11, "rev-vdW-DF2": 0.11, "optB88-vdW": 0.11}, "log10_rate_constant_per_second": {"r²SCAN+rVV10": [11.8, 12.0, 12.2], "rev-vdW-DF2": [11.8, 12.0, 12.2], "optB88-vdW": [11.8, 12.0, 12.2], "spread": [0.0, 0.0, 0.0]}}, "log10_reverse_rate_constant_per_second": {"r²SCAN+rVV10": [11.1, 11.3, 11.5], "rev-vdW-DF2": [11.3, 11.5, 11.7], "optB88-vdW": [11.4, 11.6, 11.7], "spread": [0.3, 0.3, 0.2]}, "log10_rate_of_first_reaching_its_product_per_site_per_second": {"r²SCAN+rVV10": [4.0, 3.9, 3.9], "rev-vdW-DF2": [4.0, 3.9, 3.9], "optB88-vdW": [4.0, 3.9, 3.9], "spread": [0.0, 0.0, 0.0]}, "log10_rate_per_site_per_second_if_it_were_the_only_reaction": {"r²SCAN+rVV10": [0.7, 0.7, 0.7], "rev-vdW-DF2": [0.5, 0.5, 0.5], "optB88-vdW": [0.4, 0.5, 0.5], "spread": [0.3, 0.2, 0.2]}}, {"equation": "HfI₄ → its products* (Hf–I parted)", "note": "No barrier was found on the path to its product. By r²SCAN+rVV10 at 150 °C its product mostly falls back, so its rate rests on the assumed further step, and would be higher if that is quicker.", "vibrations": "estimated", "log10_rate_per_site_per_second_if_it_were_the_only_reaction": {"r²SCAN+rVV10": [-3.8, -2.9, -2.4], "rev-vdW-DF2": [-3.5, -2.7, -2.1], "optB88-vdW": [-3.6, -2.8, -2.2], "spread": [0.3, 0.2, 0.3]}}]}}, "run_times": ["annealing of the layer with the learned potential PET-MAD and D3(BJ), 2 runs (126 to 139 atoms): 431 to 497 s each on 16 vCPUs (AMD EPYC).", "search for the precursor's poses on the layer with the learned potential PET-MAD and D3(BJ), 2 runs (131 to 144 atoms): 462 to 852 s each on 16 vCPUs (AMD EPYC).", "search for the precursor's reaction in the layer with the learned potential PET-MAD and D3(BJ), 2 runs (131 to 144 atoms): 1,754 to 2,640 s each on 16 vCPUs (AMD EPYC).", "r²SCAN+rVV10 relaxation of a molecule in the DFT code, with the learned potential PET-MAD choosing the steps (5 atoms): 16 s on 8 vCPUs (AMD EPYC).", "r²SCAN+rVV10 single point of a molecule in the DFT code, with a search for lower electronic states (5 atoms): 25 s on 8 vCPUs (AMD EPYC).", "r²SCAN+rVV10 relaxation, with the learned potential PET-MAD choosing the steps, 10 runs (126 to 144 atoms): 83 to 3,684 s each on 16 vCPUs (AMD EPYC, Intel Xeon).", "anneals by molecular dynamics, and relaxations with a learned potential, and not DFT, 4 runs (131 to 144 atoms): 146 to 220 s each on one shared H100.", "r²SCAN+rVV10 single point, with a search for lower electronic states, 10 runs (126 to 144 atoms): 1,051 to 5,968 s each on 16 vCPUs (AMD EPYC, Intel Xeon).", "r²SCAN+rVV10 search for a saddle in the DFT code, with the learned potential PET-MAD choosing the steps, 2 runs (131 to 144 atoms): 476 to 3,222 s each on 16 vCPUs (Intel Xeon).", "rev-vdW-DF2 single point, with a search for lower electronic states, 10 runs (126 to 144 atoms): 646 to 1,360 s each on 16 vCPUs (AMD EPYC, Intel Xeon).", "optB88-vdW single point, with a search for lower electronic states, 10 runs (126 to 144 atoms): 492 to 1,455 s each on 16 vCPUs (AMD EPYC, Intel Xeon).", "rev-vdW-DF2 single point of a molecule in the DFT code, with a search for lower electronic states (5 atoms): 19 s on 8 vCPUs (AMD EPYC).", "optB88-vdW single point of a molecule in the DFT code, with a search for lower electronic states (5 atoms): 19 s on 8 vCPUs (AMD EPYC)."]}